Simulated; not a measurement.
{"step": "Co(acac)2* → Co(acac)* + acac*", "covered_by": "acac*, 3 in the cell, or 1.9 a nm²", "abbreviations": {"acac": "acetylacetonate, C5H7O2"}, "face": "CoSi(100)", "about": "Part of a network of reactions for the thermal atomic layer deposition of CoSi on itself. The slab was cut from the crystal at rev-vdW-DF2's lattice (a = 4.419 Å), and is 7.5 Å thick, with its lowest 50% of atoms held and Co and Si outermost. In rev-vdW-DF2 it had the lowest surface energy, by only 1 to 3%, of 29 endings of 6 low-index faces that aren't polar, each in its smallest cell, at chemical potentials midway between those of the film's equilibria with its two neighbouring solids. In rev-vdW-DF2's tests of this slab with Cl, CO and an adatom, a finer k-mesh than the energies' moved an energy of adsorption by up to 0.008 eV (0.5%), a wider cell (where the site was the same) by 0.005 eV (0.3%), and more held layers by 0.01 eV (0.7%), where the percentages are of those energies' mean size. The clean slab has no moment in rev-vdW-DF2, but r²SCAN+rVV10 has a magnetic state that is 20 meV an atom lower, which isn't used.", "method": "Plane-wave PAW DFT in our DFT code. rev-vdW-DF2 made the structures and vibrations, from starts that learned potentials proposed, and r²SCAN+rVV10, optB88-vdW and RPBE are single points on those structures. optB88-vdW is close kin to rev-vdW-DF2, so their agreement shows little. RPBE has no dispersion, so it binds large fragments too weakly, to the slab and to each other. A star marks what is adsorbed. Energies are electronic, with no zero-point energy unless they say so. PET-MAD ran with D3 dispersion. The slab is Co64Si64, with its lowest 64 atoms held, in a cell of 1.56 nm² by 27.5 Å, with a dipole correction. Its k-mesh is 2×2 shifted for structures and 2×2 shifted for energies, which are extrapolated from a Gaussian smearing of 0.2 eV. Each energy had a search for lower electronic states. rev-vdW-DF2's also tested for a magnet, and the other methods have spin only where it found one. In a bond or a structure the slab's atoms are marked (s) and the layer's (l), and z is from the slab's highest atom under the layer alone. Atoms count as bonded within 1.22 times the sum of their covalent radii plus 0.1 Å, and hollows of different stacking aren't told apart. Wavenumbers are with the slab held still, so by the reduced mass the stretch of a bond to one of its atoms is too low, by up to about half where that atom is much the lighter. The layer is held still too, so the stretch of a heavy atom's bond to one of its light atoms can be several times too low. The layer's copies are spectators, and whatever the equation names is added to them. Every structure has that same count, which stay whole on the slab but are arranged anew, and its energy is taken against the layer alone, as its own search arranged it, which needn't be the lowest way. What is added can squeeze the spectators into the rest of a small cell, which can cost more than on a wide face at this coverage. Only a metal atom that is added, bare or in a complex, may bond to spectators, and not if one of its ligands is their like. Any other bond to one counts as another species, and so as another step. Whether such a layer would form, or last at a process's temperature, isn't tested here. Each reactant and product is at its lowest found, in a cell of its own with the whole layer. But Co(acac)2* was sought by landing the free molecule, so a lower form may lie behind a barrier. A path may pass through such a form, and the values still count from the given one.", "the_layer_alone_in_rev-vdW-DF2": {"copies_by_their_bonds": {"C to 1 Co (×3); O to 1 Si (×2)": 1, "C to 1 Co (×2); O to 1 Si (×2)": 1, "C to 1 Co; C to 1 Co and 1 Si; O to 1 Si (×2)": 1}}, "search": "The learned potential PET-MAD began 32 scans, tried tops in 112 further arrangements of the spectators, and refined the lowest. DFT tried 4 of its lowest paths, and a lower one may exist. Moves between sites, of the spectators too, are taken to be faster than the step.", "known_errors": ["Against 15 barriers of small molecules on Ru, Rh, Ir and NiAl, derived from measurements (three are those of functionals that match molecular beams, one of them RPBE), the mean absolute error was 0.41 eV (46% of the mean size) in rev-vdW-DF2, 0.50 (55%) in r²SCAN+rVV10, 0.35 (39%) in optB88-vdW and 0.16 (18%) in RPBE. On average rev-vdW-DF2 put the 7 from the gas 0.56 eV (77%) too low, the 5 splittings on the surface 0.29 eV (31%) too low and the 3 recombinations 0.28 eV (22%) too high. In rev-vdW-DF2, 29 differences between them of over 0.2 eV (0.87 on average) were 58% off, and 86% had the right sign. So rev-vdW-DF2 missed our pass mark (0.2 eV and 25%, with differences under 50% off and 85% right in sign). RPBE met it. Trends between faces are barely tested. No measured case had a halogen, a precursor or a large ligand, or was on Mo or a silicide.", "In all 26 whole reactions that were checked against tabulated enthalpies (of metal halides, carbonyls and RuO₄), all four methods put the way from the gaseous precursor to the film too far uphill, by a mean 1.6 to 1.9 eV a molecule (47% to 57% of the mean size). Their spread doesn't show this error, and how it's shared among the steps is unknown.", "That check is of clean faces. Among spectators only two values were checked, water's binding among O on Ru and CO's barrier to burning among O on Rh (with 0.44 of a layer, against the measured 0.5), and the mean absolute error was 0.18 eV (20% of the mean size) in rev-vdW-DF2, 0.33 (37%) in r²SCAN+rVV10, 0.18 (21%) in optB88-vdW and 0.27 (30%) in RPBE. These are too few for a pass.", "A lower arrangement may exist. A fragment that is no step's reactant has seldom had such a start.", "Of 161 random states and tops on covered faces, a search twice as long from another seed found one lower by over 0.1 eV for 29 (18%), by 1.12 eV at most, and only a higher one for 25. It found one for 1 of the 2 that had none.", "In 14 random cases with no spin in the narrower cells, VASP's r²SCAN+rVV10 gave the saddles' heights over their two ends within 0.008 eV of this program's on average (1.0% of their mean size), and 0.04 eV at worst."], "outcome": "On the lowest proposed path DFT couldn't converge this step's saddle, so the barrier is only an estimate, which may be too high or too low. The top is no stationary point: DFT relaxed it with its reacting coordinates held where PET-MAD's path was highest, and with springs on any other bond within the adsorbate that was about to part. Its distances from the slab were held too, as a first relaxation slid away from that point or was otherwise unsound. ", "top_above_the_reactants_eV": {"clean": {"optB88-vdW": 0.79, "RPBE": 0.57}}, "top_above_the_free_molecule_eV": {"clean": {"rev-vdW-DF2": -2.13, "optB88-vdW": -2.23, "RPBE": 0.34}}, "in_rev-vdW-DF2": {"apart": {"Co(acac)2*": "no bond to the slab"}, "at_the_top": {"bonds_to_the_slab_Å": {"Co1–Co(s)": [2.13], "Co1–Si(s)": [2.77], "C6–Co(s)": [2.1], "O7–Si(s)": [1.71], "C8–Co(s)": [2.19], "O15–Si(s)": [1.81]}, "own_bonds_Å": {"C2–C6": 1.51, "C6–O7": 1.42, "C6–C8": 1.45, "C8–C10": 1.41, "C10–C11": 1.49, "C10–O15": 1.32, "C16–C20": 1.51, "Co1–O21": 1.89, "C20–O21": 1.29, "C20–C22": 1.4, "C22–C24": 1.41, "C24–C25": 1.5, "Co1–O29": 1.89, "C24–O29": 1.28}, "bader_charge_e": -1.42, "bader_charges_e": {"Co1": 0.86, "C2": 0.04, "C6": 0.36, "O7": -1.32, "C8": -0.1, "C10": 0.66, "C11": 0.0, "O15": -1.3, "C16": 0.02, "C20": 0.74, "O21": -1.14, "C22": -0.07, "C24": 0.77, "C25": 0.01, "O29": -1.1}, "work_function_eV": {"the_layer_alone": 3.97, "with_it": 2.85}, "moment_of_the_cell_μB": 2.72, "wavenumbers_cm-1": "145i 36i 58 74 79 85 112 120 122 129 151 154 166 171 173 205 211 229 230 237 269 275 315 318 357 397 399 413 453 478 516 527 575 616 632 641 662 753 785 872 896 917 930 941 963 991 992 1002 1005 1013 1025 1079 1176 1185 1227 1255 1299 1326 1331 1343 1351 1357 1388 1406 1407 1421 1423 1424 1443 1451 1465 1493 1520 2518 2926 2934 2938 2939 2994 2995 3022 3030 3031 3053 3061 3072 3082", "to_the_nearest_spectators_Å": ["H4–O(l) 2.20", "H13–H(l) 2.44", "C2–O(l) 2.85"], "structure_Å": "Co1 0.00 0.00 1.75; C2 -3.65 2.31 2.89; H3 -3.25 1.48 3.48; H4 -4.59 1.99 2.43; H5 -3.86 3.15 3.57; C6 -2.59 2.67 1.87; O7 -1.83 1.50 1.61; C8 -2.01 3.99 1.99; H9 -2.70 4.68 2.47; C10 -0.70 4.51 1.91; C11 -0.45 5.89 2.42; H12 -1.36 6.43 2.70; H13 0.25 5.84 3.28; H14 0.12 6.51 1.66; O15 0.33 3.88 1.40; C16 -0.25 -2.38 5.16; H17 -1.09 -1.96 5.73; H18 -0.63 -3.27 4.62; H19 0.53 -2.69 5.87; C20 0.26 -1.37 4.16; O21 -0.55 -1.09 3.20; C22 1.55 -0.85 4.33; H23 2.14 -1.24 5.17; C24 2.18 0.08 3.48; C25 3.65 0.35 3.62; H26 3.99 0.28 4.67; H27 4.18 -0.41 3.02; H28 3.91 1.33 3.20; O29 1.61 0.67 2.50; Si(s) 1.20 -1.67 -0.10; Co(s) 0.29 0.42 -0.32; Co(s) -2.84 3.59 0.00; Si(s) -1.83 1.38 -0.09; Si(s) 1.17 4.51 -0.07; O(l) -5.97 0.39 1.80; H(l) 2.25 7.09 3.86; O(l) -5.02 4.64 1.96"}}, "notes": ["Each method takes the free molecule at its own lowest spin, with 1 unpaired electron in rev-vdW-DF2, but 3 in r²SCAN+rVV10. On the surface they all began from rev-vdW-DF2's spin, so one that favours another may bind it too weakly, by up to several tenths of an eV.", "Co(acac)2* is bound differently on the clean face (Co to 1 Co and 1 Si; O to 1 Co; C to 1 Co), so the two faces' values are of unlike states.", "On the clean face, the reactants are still whole on both sides of the saddle, so it only changes how they're bound.", "In RPBE the reactant lies above the free molecule at this structure, so barriers and rates from that state mean little there."], "doubts": ["Some of these results are doubtful; see the notes after them."], "notes_on_the_results": {"doubts": ["Co(acac)2* has a moment, but r²SCAN+rVV10 would make the whole slab a magnet. So that method ran without spin, and its energy includes rev-vdW-DF2's change with spin, of -0.31 eV.", "The top has a moment, but r²SCAN+rVV10 would make the whole slab a magnet. So that method ran without spin, and its energy includes rev-vdW-DF2's change with spin, of -0.41 eV.", "The clean face's top has a force of 0.52 eV/Å in the run that gave its energy.", "The clean face's top has a moment, but r²SCAN+rVV10 would make the whole slab a magnet. So that method ran without spin, and its energy includes rev-vdW-DF2's change with spin, of -0.28 eV."]}, "run_times": ["a search for a fragment's layers with the learned potential PET-MAD (268 atoms): 9,609 s on 16 vCPUs (AMD EPYC).", "anneals by molecular dynamics, and relaxations with a learned potential, and not DFT (170 atoms): 120 s on one shared H100.", "relaxations with a learned potential, and not DFT (170 atoms): 2 s on one shared H100.", "rev-vdW-DF2 relaxation of a slab in our DFT code, 4 runs (170 atoms): 316 to 581 s each on 16 vCPUs (AMD EPYC).", "rev-vdW-DF2 single point on a slab in our DFT code, with a search for lower electronic states, 4 runs (170 to 199 atoms): 55 to 5,572 s each on 16 vCPUs (AMD EPYC, Intel Xeon).", "a search for a fragment's poses with the learned potential PET-MAD (157 atoms): 4,146 s on 16 vCPUs (AMD EPYC).", "a search for a step's saddles with the learned potential PET-MAD, 2 runs (157 to 199 atoms): 4,240 to 8,646 s each on 16 vCPUs (AMD EPYC, Intel Xeon).", "a search for a fragment's poses among spectators with the learned potential PET-MAD (199 atoms): 3,229 s on 16 vCPUs (AMD EPYC).", "rev-vdW-DF2 search for a saddle and its ends in our DFT code, with the learned potential PET-MAD choosing the steps (199 atoms): 40,641 s on 16 vCPUs (Intel Xeon).", "r²SCAN+rVV10 single point on a slab in our DFT code, with a search for lower electronic states, 2 runs (170 to 199 atoms): 410 to 734 s each on 16 vCPUs (AMD EPYC, Intel Xeon).", "optB88-vdW single point on a slab in our DFT code, with a search for lower electronic states, 2 runs (170 to 199 atoms): 89 to 991 s each on 16 vCPUs (AMD EPYC, Intel Xeon).", "RPBE single point on a slab in our DFT code, with a search for lower electronic states, 2 runs (170 to 199 atoms): 65 to 1,773 s each on 16 vCPUs (AMD EPYC, Intel Xeon).", "rev-vdW-DF2 relaxation of a held top in our DFT code, with the learned potential PET-MAD choosing the steps (199 atoms): 620 s on 16 vCPUs (AMD EPYC).", "rev-vdW-DF2 force constants of an adsorbate by finite differences in our DFT code, 5 runs (199 atoms): 2,176 to 7,785 s each on 16 vCPUs (AMD EPYC, Intel Xeon)."]}